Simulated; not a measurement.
{"formula": "C20H28MnNa2O26", "space_group": "C2/m", "property": "orbital make-up of the electronic states", "method": {"name": "r²SCAN+U+rVV10 (U = 1.7 eV on Mn), with Löwdin's projections of the states", "program": "our DFT code", "known_error": "In our tests on eleven compounds of Cr to Ni, VASP's U, which acts on other orbitals than our DFT code's, gave the d states 1 to 9 points more of the valence edge, in one made the lowest empty state another band's, and moved the d states' centre up by up to 0.4 eV and the anion's p down by up to 0.6 in the five where those were compared, while another choice of orbitals often changes a share by 10 to 60% of itself."}, "notes": ["Our DFT code projects the states on free atoms' orbitals, made orthogonal by Löwdin's method, and our own script averages over energy, so counts and shares are approximate.", "A shell's centre is the mean energy of the middle 80% of its filled states, over all its element's atoms, and its marks are the means around their 10% and 90% points. Its count includes its share of the bonds, so a formally empty shell has one too.", "Energies are from the valence-band top, and states are counted down to −12 eV. A shell may have gaps between its marks, so its centre is a mean and needn't be a level. Weight in a distant band can pull a mark far out, and the centre too.", "The U lowers the filled states of the shell that it acts on and raises the empty ones, so these figures depend on its size.", "The shares of the highest filled and the lowest empty state are means over any states that are degenerate with them. Those within 0.3 eV can differ, since a flatter band nearby can outweigh that state.", "The rest of the states lies in shells that aren't named, such as most elements' outer s, or in no orbital, as between the atoms. Most metals' empty p shells aren't projected on, so their neighbours' counts and shares take in part of that weight.", "The remaining notes are on the crystal's structure and ground state.", "In our tests on oxides of divalent Mn or Ni, the gap in r²SCAN with a U was mostly too narrow, by up to 1.8 eV.", "r²SCAN+U+rVV10 can choose the wrong magnetic order, or give one to a crystal that really has none."], "caution": "Some of these results are doubtful; see the notes after them.", "structure": {"cell": {"a": 7.016, "b": 20.212, "c": 10.334, "beta": 102.4}, "sites": [["Na", "4i", 0.3172, 0, 0.3289], ["Mn", "2a", 0, 0, 0], ["H", "4h", 0, 0.1254, 0.5], ["H", "4h", 0, 0.3663, 0.5], ["H", "8j", 0.09, 0.1342, 0.0592], ["H", "8j", 0.0876, 0.3718, 0.0609], ["H", "8j", 0.1027, 0.039, 0.7686], ["H", "8j", 0.1178, 0.461, 0.933], ["H", "8j", 0.2298, 0.2491, 0.1577], ["H", "8j", 0.2233, 0.4617, 0.401], ["C", "4h", 0, 0.1788, 0.5], ["C", "4h", 0, 0.3128, 0.5], ["C", "8j", 0.1001, 0.2108, 0.6136], ["C", "8j", 0.0997, 0.2808, 0.6137], ["C", "8j", 0.1986, 0.1643, 0.7227], ["C", "8j", 0.1971, 0.3283, 0.7211], ["O", "4g", 0, 0.1051, 0], ["O", "4g", 0, 0.4013, 0], ["O", "4i", 0.0349, 0, 0.7929], ["O", "4i", 0.3149, 0, 0.094], ["O", "4i", 0.3284, 0, 0.5611], ["O", "8j", 0.2018, 0.1042, 0.6972], ["O", "8j", 0.2031, 0.3874, 0.6968], ["O", "8j", 0.2271, 0.1947, 0.1614], ["O", "8j", 0.226, 0.3125, 0.163]], "relaxed_in": "r²SCAN+U+rVV10 (U = 1.7 eV on Mn)", "starting_structure": "a measured one from the Crystallography Open Database"}, "values": {"filled_shells": {"Mn 3d": {"electrons_per_atom": 5.2, "centre_eV": -1.74, "lower_mark_eV": -4.8, "upper_mark_eV": 0.0}, "H 1s": {"electrons_per_atom": 0.4, "centre_eV": -7.87, "lower_mark_eV": -10.5, "upper_mark_eV": -4.7}, "C 2p": {"electrons_per_atom": 2.3, "centre_eV": -6.07, "lower_mark_eV": -10.3, "upper_mark_eV": -2.1}, "O 2p": {"electrons_per_atom": 4.8, "centre_eV": -4.57, "lower_mark_eV": -8.8, "upper_mark_eV": -1.9}}, "shares_within_0.3_eV_of_the_valence_band_top_percent": {"Mn 3d": 65, "O 2p": 29, "H 1s": 1, "the rest": 5}, "shares_within_0.3_eV_of_the_conduction_band_bottom_percent": {"C 2p": 69, "O 2p": 28, "the rest": 3}, "shares_of_the_highest_filled_state_percent": {"Mn 3d": 66, "O 2p": 27, "H 1s": 1, "the rest": 6}, "shares_of_the_lowest_empty_state_percent": {"C 2p": 68, "O 2p": 28, "H 1s": 1, "the rest": 3}, "other_spins_edge_below_the_valence_band_top_eV": 1.39, "other_spins_edge_above_the_conduction_band_bottom_eV": 0.01, "top_and_bottom_have_opposite_spins": true}, "ground_state": {"method": "r²SCAN+U+rVV10", "program": "our DFT code", "energy_above_hull_meV_per_atom": 91, "magnetic_order": "ferromagnetic", "kind_of_order_is_decided_in_this_method": false}, "notes_on_the_results": {"notes": ["What a shell has below the lowest energy that is counted, as in the 2s bands of N, O and F, is left out, so its count can be short. That limit may run through a band here, so the marks and centres of H 1s and C 2p may depend on it.", "The remaining notes are on the crystal's structure and ground state.", "Its volume ends 6% smaller than in the measured structure from which it began. The calculation leaves out thermal and zero-point expansion.", "The magnetic order is undecided, since the lowest states are too close to rank with confidence. The spins lie 7.0 Å or more apart and hardly couple, so they would be paramagnetic at all but the lowest temperatures."]}, "run_times": {"this_property": ["Our DFT code, r²SCAN+U+rVV10 single point with density of states (77 atoms, 48 k-points, 486-point k-mesh for the density of states, spin-polarised): 8.9 min on 16 vCPUs (AMD EPYC)."]}}